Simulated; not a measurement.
{"reaction": "[Ge(OH)₅]⁻ + C₂H₂O₄ ⇌ [Ge(C₂O₄)(OH)₃(H₂O)]⁻ + H₂O", "what": "Exchange of hydroxide, oxide or water for C₂H₂O₄, to give Ge(IV) with 1 × oxalate, at a net charge of −1", "ligand": {"name": "oxalate", "as_a_neutral_molecule": "C₂H₂O₄", "SMILES_without_its_movable_protons,_and_with_its_donors_numbered": "[O-:1]C(=[O:2])C([O-:3])=[O:4]"}, "about": "An equilibrium in water at 25 °C and infinite dilution, of the sort that decides what wet etches, cleans and polishes dissolve and keep in solution. A complex here has one central atom, and is given in its lowest form found, with whatever number of bound waters that has. Ions and ligands are crossed to fill series, so many of these species would really precipitate, polymerise or react further, or form too slowly to be seen, and none of that is considered.", "series": ["Exchange of hydroxide, oxide or water for C₂H₂O₄, to give M(IV) with 1 × oxalate, at a net charge of −1", "Exchange of hydroxide, oxide or water for L, with a charge of 0, to give Ge(IV) with 1 × L, at a net charge of −1", "Exchange of hydroxide, oxide or water for C₂H₂O₄, to give Ge(IV) with n × oxalate, at a net charge of −1", "Exchange of hydroxide, oxide or water for C₂H₂O₄, to give Ge(IV) with 1 × oxalate, at a net charge of q"], "method": {"solvent": "There are two models of the water, both inside a continuum. The fuller one gives each solute 12 explicit outer waters, beyond any that are bound to its centre. The other has no outer waters. The continuum has no hydrogen bonds, and hydrates small or highly charged ions too weakly, so without outer waters a reaction that neutralises charge is often too favourable by many powers of ten.", "structures": "The learned potential OrbMol-v2, with a cheap continuum and corrections from DFT, searched the number of bound waters, the donors, the protons' places, the shape and the conformation. The lowest forms were then relaxed in B3LYP-D4 by PySCF, in C-PCM water with SMD's radii, with def2-SVP on H to F, def2-TZVP on heavier atoms (less the main groups' f functions), and diffuse functions on N, chalcogens and halogens. They were ranked by their free energy in ωB97M-V, the main method, less 8 kJ/mol for each bound water, which is our estimate of its gain from outer waters. The lowest was given outer waters, as were any close second and any likely form with one or two more bound waters, which may last only among outer ones. The lowest of those was then taken, by that method and the potential's vibrations, or by DFT's own where those were in doubt. It's used in every method. The model with no outer waters uses the form from which that cluster was begun, which needn't be its own lowest. Except under its clusters, a species is described below as it is with no outer waters.", "outer_waters": "The learned potential searched about 250 arrangements of the outer waters on that form, and B3LYP-D4 relaxed the whole of the likeliest cluster in which the solute keeps its protons and ligands. Its vibrations are from one-sided differences of DFT's forces, less the potential's estimate of their anharmonic error. A solute X has the chemical potential of X(H₂O)₁₂, less that of (H₂O)₁₂ at a twelfth of the liquid's concentration. One minimum so stands for the liquid's many arrangements. Bound waters may come off as it relaxes, which leaves more than 12 outer ones, and those further ones are subtracted at water's own chemical potential. The solute's conformation isn't searched again among the waters, so it may keep an inner hydrogen bond that they would really open. A free ligand, or an ion with only water's ligands, usually has the mean of two or three independent searches. Any CCSD(T) value with outer waters is ωB97M-V's, plus what CCSD(T) changes in the reaction without them, in which each proton is for this counted as H₃O⁺ less H₂O. There is none if a species has another form among the waters.", "free_energies": "All methods share the terms for nuclear motion: a rigid rotor with B3LYP-D4's unscaled harmonic vibrations, from differences of its forces, with Grimme's free-rotor entropy for modes under about 100 cm⁻¹. Small imaginary wavenumbers, which waters' nearly free turns often give, count as real. The terms include the spin's multiplicity and the symmetry number, which for a complex and its clusters is that of its donors on the nearest ideal polyhedron, halved if it's chiral and its ligand isn't. A linear complex has the whole molecule's, if that is larger. Other forms, conformers and orbital degeneracy aren't counted. Solutes are at 1 mol/L, and water is the pure liquid.", "energies": "Final energies are single points by PySCF, in the def2-TZVPD basis with density fitting, in SMD's continuum of water at 25 °C, with SMD18's radii for Br and I and at least 2 Å for each metal. Elements past Kr have def2's scalar-relativistic core potentials, and there is no other relativity, no spin–orbit coupling and no counterpoise correction. The second continuum is C-PCM, with 1.2 times the van der Waals radii (1.32 Å for H, and at least 2.4 Å for metals) and no surface tensions. The values in a vacuum are on the same structures. There most ions with two or more negative charges don't bind their last electrons, which only the basis holds in. CCSD(T) is a composite estimate of its basis limit in a vacuum, with ωB97M-V's solvation energy added: Hartree–Fock in quadruple zeta, MP2's correlation extrapolated from triple and quadruple zeta (both by PySCF), and Psi4's DLPNO-CCSD(T) less its local MP2 in triple zeta, with its normal cut-offs, but for a tight one on pairs and looser ones on triples. The bases are jun-cc-pV(n+d)Z for H, B to F and Al to Cl, cc-pwCVnZ for the d block, and aug-cc-pwCVnZ less its highest diffuse shell for the heavier p block, with core potentials from Cu on. The d block's outer cores and the heavier p block's d shells are correlated, and other cores are frozen. On 14 small reactions of ours, the local approximation was 0.014 eV (0.6% of their mean size) from canonical CCSD(T) on average, and at most 0.04 eV (3%), and bound every complex a little too weakly.", "water": "With outer waters, a water molecule's chemical potential is the step from (H₂O)₁₂ to (H₂O)₁₃, by the means of about 16 searches of each. Without them, it's that of one molecule in the continuum, at 55.34 mol/L.", "properties": "Charges, spins and Wiberg's bond orders are of ωB97M-V's orbitals in SMD, in intrinsic atomic orbitals that are built on the free atoms' Hartree–Fock orbitals. The frontier levels are that calculation's too, where the lowest empty one is often a diffuse state, and the dipole is about the centre of mass.", "tests": "Of 464 species that were searched again with twice the starts, 13 came out over 14 kJ/mol lower with outer waters, which is 2.5 powers of ten in a constant, and 13 as much higher. The largest fall was 25 kJ/mol. Of 925 searches of outer waters on ions that had several, 1 ended over 25 kJ/mol above their middle one, or the lower of two. Such a stray is left out, but wouldn't be noticed in a complex with a ligand, which nearly always has only one. In 189 reactions with no outer waters, ωB97M-V/def2-QZVPPD was 2.9 kJ/mol from the main method on average (4.2% of their free energies' mean size). In 189 reactions with no outer waters, ωB97M-V by Psi4 was 0.9 kJ/mol from the main method on average (1.3% of their free energies' mean size).", "runs": "The runs below include those on rival forms, whose warnings needn't apply to the forms that are used."}, "results": [{"model": "with 12 outer waters", "equation": "[Ge(OH)₅]⁻ + C₂H₂O₄ ⇌ [Ge(C₂O₄)(OH)₃(H₂O)]⁻ + H₂O", "known_error": "We found too few measured constants of this sort to check it. As a rough guide, this is the check of our binding constants. Against 553 binding constants that were measured, or follow from measured constants, ωB97M-V's values with 12 outer waters were 2.5 powers of ten off on average (50% of their mean size), with a mean error of +1.8.", "scatter": "Independent searches of one solute's outer waters scatter by about 6 kJ/mol, which here is a standard deviation of about 1.3 in the value.", "log₁₀ K of exchange": {"ωB97M-V": 11.4, "PBE0-D3(BJ)": 11.1, "r²SCAN-D4": 10.6, "CCSD(T)": 10.0}, "agreement": "The 4 methods agree in sign, and span 1.4, or 12% of ωB97M-V's value. They share the structures and the model of the water, whose errors aren't in that spread."}, {"model": "with no outer waters", "equation": "[Ge(OH)₅]⁻ + C₂H₂O₄ ⇌ [Ge(C₂O₄)(OH)₃(H₂O)]⁻ + H₂O", "known_error": "We found too few measured constants of this sort to check it. As a rough guide, this is the check of our binding constants. Against 553 binding constants that were measured, or follow from measured constants, ωB97M-V's values with no outer waters were 9.3 powers of ten off on average (185% of their mean size), with a mean error of +9.3.", "log₁₀ K of exchange": {"ωB97M-V": 12.6, "PBE0-D3(BJ)": 12.0, "r²SCAN-D4": 12.5, "LC-ωPBE-D3(BJ)": 12.4, "CCSD(T)": 11.3}, "agreement": "The 5 methods agree in sign, and span 1.3, or 10% of ωB97M-V's value. They share the structures and the model of the water, whose errors aren't in that spread.", "in_another_continuum": {"ωB97M-V in C-PCM": 13.9}}], "free_energy's_parts_kJ_per_mol": {"ωB97M-V energy in a vacuum": -105.0, "ωB97M-V SMD solvation": 25.5, "B3LYP-D4 nuclear motion, with spin and symmetry": 7.5, "total with no outer waters": -72.1, "ωB97M-V change to the model with outer waters": 7.1, "total with 12 outer waters": -65.0}, "species": [{"species": "[Ge(OH)₅]⁻", "spin": "singlet", "coordination_number": 5, "shape": "trigonal bipyramidal", "bonds_to_the_centre": [{"donor": "OH", "B3LYP-D4_lengths_Å": [1.829, 1.829, 1.833, 1.875, 1.911], "ωB97M-V_bond_orders": [0.68, 0.67, 0.67, 0.6, 0.57]}], "ωB97M-V_charges_e": {"Ge": 1.7, "OH, on average": -0.54}, "most_positive_proton": {"on": "O", "ωB97M-V_charge_e": 0.395, "B3LYP-D4_bond_length_Å": 0.97}, "ωB97M-V_levels_eV": {"highest filled": -10.426, "lowest empty": 0.683}, "ωB97M-V_dipole_D": 5.75, "ωB97M-V_SMD_solvation_energy_kJ_per_mol": -310.9, "CCSD_T1_diagnostic": 0.0137, "B3LYP-D4_zero_point_energy_kJ_per_mol": 178.2, "B3LYP-D4_symmetric_stretch_of_the_bonds_to_the_centre_cm⁻¹": 607, "symmetry_number": 6, "searched": {"relaxations by the learned potential": 264, "constitutions ranked by DFT": 7, "forms that DFT began to relax": 7}, "other_forms": [{"form": "[GeO(OH)₃]⁻", "spin": "singlet", "shape": "tetrahedral", "donors": {"OH": 3, "O": 1}, "free_energy_above_it_with_no_outer_waters_kJ_per_mol": {"ωB97M-V": 12.7, "PBE0-D3(BJ)": 8.2, "r²SCAN-D4": 15.8, "LC-ωPBE-D3(BJ)": 8.3}}], "its_clusters_with_outer_waters": [{"hydrogen_bonds_given_to_the_outer_waters": 5, "hydrogen_bonds_taken_from_them": 7, "ωB97M-V_charge_on_them_e": -0.33, "B3LYP-D4_bonds_to_the_centre_Å": {"OH": [1.814, 1.826, 1.83, 1.887, 1.918]}, "ωB97M-V_chemical_potential_less_that_with_no_outer_waters_kJ_per_mol": -2.9}, {"hydrogen_bonds_given_to_the_outer_waters": 3, "hydrogen_bonds_taken_from_them": 6, "ωB97M-V_charge_on_them_e": -0.33, "B3LYP-D4_bonds_to_the_centre_Å": {"OH": [1.812, 1.829, 1.837, 1.879, 1.902]}, "ωB97M-V_chemical_potential_less_that_with_no_outer_waters_kJ_per_mol": -7.5}, {"hydrogen_bonds_given_to_the_outer_waters": 5, "hydrogen_bonds_taken_from_them": 6, "ωB97M-V_charge_on_them_e": -0.28, "B3LYP-D4_bonds_to_the_centre_Å": {"OH": [1.824, 1.827, 1.827, 1.871, 1.932]}, "ωB97M-V_chemical_potential_less_that_with_no_outer_waters_kJ_per_mol": 8.0}]}, {"species": "C₂H₂O₄", "spin": "singlet", "the_ligands'_movable_protons_are_on": {"carboxyl O": 2}, "most_positive_proton": {"on": "O", "ωB97M-V_charge_e": 0.444, "B3LYP-D4_bond_length_Å": 0.978}, "ωB97M-V_most_negative_donor's_charge_e": -0.55, "ωB97M-V_levels_eV": {"highest filled": -10.83, "lowest empty": 0.26}, "ωB97M-V_dipole_D": 4.28, "ωB97M-V_SMD_solvation_energy_kJ_per_mol": -45.9, "CCSD_T1_diagnostic": 0.0162, "B3LYP-D4_zero_point_energy_kJ_per_mol": 126.8, "symmetry_number": 1, "searched": {"relaxations by the learned potential": 176, "constitutions ranked by DFT": 1, "forms that DFT began to relax": 4}, "its_clusters_with_outer_waters": [{"hydrogen_bonds_given_to_the_outer_waters": 2, "hydrogen_bonds_taken_from_them": 3, "ωB97M-V_charge_on_them_e": 0.19, "ωB97M-V_chemical_potential_less_that_with_no_outer_waters_kJ_per_mol": -1.9}, {"hydrogen_bonds_given_to_the_outer_waters": 2, "hydrogen_bonds_taken_from_them": 2, "ωB97M-V_charge_on_them_e": 0.16, "ωB97M-V_chemical_potential_less_that_with_no_outer_waters_kJ_per_mol": -6.9}, {"hydrogen_bonds_given_to_the_outer_waters": 2, "hydrogen_bonds_taken_from_them": 4, "ωB97M-V_charge_on_them_e": 0.23, "ωB97M-V_chemical_potential_less_that_with_no_outer_waters_kJ_per_mol": -8.8}]}, {"species": "[Ge(C₂O₄)(OH)₃(H₂O)]⁻", "spin": "singlet", "coordination_number": 6, "shape": "distorted octahedral", "opposite_each_other": ["H₂O and OH", "OH and carboxyl O of C₂O₄", "OH and carboxyl O of C₂O₄"], "bonds_to_the_centre": [{"donor": "carboxyl O of C₂O₄", "B3LYP-D4_lengths_Å": [1.96, 1.963], "ωB97M-V_bond_orders": [0.45, 0.45]}, {"donor": "OH", "B3LYP-D4_lengths_Å": [1.822, 1.825, 1.826], "ωB97M-V_bond_orders": [0.68, 0.68, 0.67]}, {"donor": "H₂O", "B3LYP-D4_lengths_Å": [2.307], "ωB97M-V_bond_orders": [0.22]}], "ωB97M-V_charges_e": {"Ge": 1.7, "C₂O₄": -1.33, "H₂O": 0.15, "OH, on average": -0.51}, "most_positive_proton": {"on": "O", "ωB97M-V_charge_e": 0.429, "B3LYP-D4_bond_length_Å": 0.972}, "ωB97M-V_levels_eV": {"highest filled": -10.225, "lowest empty": 0.671}, "ωB97M-V_dipole_D": 11.79, "ωB97M-V_SMD_solvation_energy_kJ_per_mol": -300.6, "CCSD_T1_diagnostic": 0.0154, "B3LYP-D4_zero_point_energy_kJ_per_mol": 240.4, "symmetry_number": 1, "searched": {"relaxations by the learned potential": 440, "constitutions ranked by DFT": 28, "forms that DFT began to relax": 9}, "other_forms": [{"form": "[Ge(C₂O₄)(OH)₃]⁻", "spin": "singlet", "shape": "trigonal bipyramidal", "donors": {"carboxyl O of C₂O₄": 2, "OH": 3}, "free_energy_above_it_with_no_outer_waters_kJ_per_mol": {"ωB97M-V": -12.4, "PBE0-D3(BJ)": -18.2, "r²SCAN-D4": -10.8, "LC-ωPBE-D3(BJ)": -18.4}}], "B3LYP-D4_harmonic_wavenumbers_cm⁻¹": "57 73 97 123 135 149 166 174 188 214 226 260 267 273 274 305 309 356 486 489 568 577 600 612 613 626 796 848 894 907 915 935 1297 1393 1571 1724 1741 3743 3798 3799 3800 3822", "B3LYP-D4_atoms_Å": "Ge 0.000 0.000 0.000; O 1.814 0.624 0.417; C 2.398 0.043 1.413; O 3.517 0.300 1.833; C 1.521 -1.065 2.070; O 0.371 -1.209 1.497; O 1.923 -1.707 3.031; O 1.227 -1.670 -1.015; O -0.700 1.330 1.037; O 0.092 0.770 -1.651; O -1.471 -1.021 -0.334; H -1.666 1.256 1.053; H 0.774 -2.527 -0.945; H 0.808 1.422 -1.693; H -1.834 -0.801 -1.206; H 1.265 -1.480 -1.967", "forms_compared_with_outer_waters": {"about": "Each is from its own search, and as DFT left it. Their free energies are by ωB97M-V and the learned potential's vibrations, and are unsure by about 10 kJ/mol. ", "forms": [{"form": "[Ge(C₂O₄)(OH)₃(H₂O)]⁻", "spin": "singlet", "shape": "octahedral", "donors": {"carboxyl O of C₂O₄": 2, "H₂O": 1, "OH": 3}, "free_energy_kJ_per_mol": 0}, {"form": "[Ge(C₂O₄)(OH)₃]⁻", "spin": "singlet", "shape": "trigonal bipyramidal", "donors": {"carboxyl O of C₂O₄": 2, "OH": 3}, "free_energy_kJ_per_mol": 5}]}, "its_clusters_with_outer_waters": [{"hydrogen_bonds_given_to_the_outer_waters": 5, "hydrogen_bonds_taken_from_them": 7, "ωB97M-V_charge_on_them_e": -0.15, "B3LYP-D4_bonds_to_the_centre_Å": {"carboxyl O of C₂O₄": [1.981, 1.983], "OH": [1.841, 1.846, 1.854], "H₂O": [2.023]}, "ωB97M-V_chemical_potential_less_that_with_no_outer_waters_kJ_per_mol": -8.5}], "the_first_cluster's_B3LYP-D4_atoms_Å": "Ge 0.000 0.000 0.000; O 1.804 0.814 -0.084; C 2.637 0.440 0.819; O 3.785 0.857 0.950; C 2.059 -0.636 1.781; O 0.823 -0.904 1.562; O 2.760 -1.164 2.642; O 0.850 -1.565 -0.960; O -0.515 1.439 1.049; O -0.421 0.687 -1.655; O -1.532 -1.005 0.229; H -1.487 1.509 1.072; H 0.859 -2.465 -0.494; H 0.076 1.516 -1.865; H -2.283 -0.400 0.419; H 0.470 -1.692 -1.870; O -3.017 1.311 -2.075; H -3.408 0.582 -2.579; H -2.062 1.059 -1.957; O -0.459 -1.499 -3.327; H -1.237 -1.961 -2.942; H -0.534 -0.584 -2.971; O 1.805 -3.816 2.735; H 2.162 -2.906 2.836; H 2.560 -4.400 2.902; O -2.378 -2.690 -1.695; H -3.327 -2.551 -1.833; H -2.109 -2.031 -0.997; O 0.882 3.064 -2.197; H 0.321 3.632 -2.747; H 0.808 3.436 -1.282; O 0.645 3.786 0.431; H 0.185 2.942 0.696; H 0.002 4.490 0.600; O 0.941 -3.925 0.128; H 1.246 -3.908 1.070; H 0.015 -4.282 0.142; O 2.627 -5.249 -1.609; H 2.014 -4.817 -0.968; H 2.447 -6.197 -1.519; O -1.676 -4.703 0.152; H -1.855 -4.163 0.958; H -1.995 -4.127 -0.578; O -3.365 1.058 0.609; H -4.272 0.963 0.935; H -3.429 1.200 -0.369; O 4.431 2.942 -0.821; H 5.379 3.103 -0.703; H 4.226 2.206 -0.203; O -1.868 -2.857 2.210; H -1.710 -2.138 1.548; H -2.746 -2.672 2.576"}], "run_times": ["a search by a learned potential (OrbMol-v2, with a cheap continuum), with single points by B3LYP-D4 in C-PCM water in PySCF, 3 runs (3 to 11 atoms): 18 to 78 s each on 8 vCPUs (AMD EPYC, Intel Xeon).", "relaxation of the likeliest forms by B3LYP-D4 in C-PCM water, in PySCF, 3 runs (3 to 11 atoms): 17 to 216 s each on 4 vCPUs (AMD EPYC).", "a search by a learned potential (OrbMol-v2, with a cheap continuum), with single points and forces by B3LYP-D4 in C-PCM water in PySCF (14 atoms): 85 s on 8 vCPUs (Intel Xeon).", "relaxation of the likeliest forms by B3LYP-D4 in C-PCM water, in PySCF, 3 runs (14 to 16 atoms): 85 to 262 s each on 8 vCPUs (AMD EPYC, Intel Xeon).", "vibrations by B3LYP-D4 in C-PCM water, in PySCF, 4 runs (3 to 11 atoms): 5 to 200 s each on 4 vCPUs (AMD EPYC).", "def2-TZVPD single points in PySCF, in four functionals in SMD water, and in ωB97M-V also in C-PCM and a vacuum, 14 runs (3 to 16 atoms): 11 to 523 s each on 4 vCPUs (AMD EPYC, Intel Xeon).", "a search for forms with more bound waters by a learned potential (OrbMol-v2, with a cheap continuum), with single points by B3LYP-D4 in C-PCM water in PySCF (14 atoms): 29 s on 8 vCPUs (AMD EPYC).", "a search of outer waters by a learned potential (OrbMol-v2, with a cheap continuum), 8 runs (44 to 52 atoms): 656 to 1,060 s each on 32 vCPUs (AMD EPYC).", "relaxation with outer waters by B3LYP-D4 in C-PCM water, in PySCF, 8 runs (44 to 52 atoms): 292 to 1,535 s each on 16 vCPUs (AMD EPYC, Intel Xeon).", "vibrations with outer waters by B3LYP-D4 in C-PCM water, in PySCF, 11 runs (44 to 52 atoms): 1,013 to 2,721 s each on 32 vCPUs (AMD EPYC, Intel Xeon).", "def2-TZVPD single points in PySCF, in three functionals in SMD water, 7 runs (44 to 49 atoms): 649 to 1,296 s each on 16 vCPUs (AMD EPYC, Intel Xeon).", "a search by a learned potential (OrbMol-v2, with a cheap continuum), with single points and forces by B3LYP-D4 in C-PCM water in PySCF, 2 runs (19 atoms): 241 to 302 s each on 16 vCPUs (AMD EPYC).", "vibrations by B3LYP-D4 in C-PCM water, in PySCF, 2 runs (13 to 16 atoms): 185 to 215 s each on 16 vCPUs (AMD EPYC).", "def2-TZVPD single points in PySCF, in three functionals in SMD water (52 atoms): 590 s on 32 vCPUs (AMD EPYC)."]}